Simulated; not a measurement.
{"formula": "Pd4CuSn", "space_group": "C2/m", "property": "orbital make-up of the electronic states", "method": {"name": "r²SCAN, with Löwdin's projections of the states", "program": "our DFT code", "known_error": "In our tests on 61 crystals, our DFT code and VASP agreed within 0.05 eV on a centre and 1 point on a share nine times in ten, but another choice of orbitals often changes a share by 10 to 60% of itself, and typically moves a centre by 0.1 eV, or by 0.3 for an early metal's d and 0.7 for a metal's p."}, "notes": ["Our DFT code projects the states on free atoms' orbitals, made orthogonal by Löwdin's method, and our own script averages over energy, so counts and shares are approximate.", "A shell's centre is the mean energy of the middle 80% of its filled states, over all its element's atoms, and its marks are the means around their 10% and 90% points. Its count includes its share of the bonds, so a formally empty shell has one too.", "Energies are from the Fermi level, and states are counted down to −12 eV, or −17 for Sn 5s and Sn 5p. A shell may have gaps between its marks, so its centre is a mean and needn't be a level. Weight in a distant band can pull a mark far out, and the centre too.", "Densities of states are of both spins, and are converged to about 5%, except beside narrow peaks and in dips. Those at the Fermi level are averaged over about 0.1 eV, so beside a steep edge they take in its tail.", "The rest of the states lies in shells that aren't named, such as most elements' outer s, or in no orbital, as between the atoms. Most metals' empty p shells aren't projected on, so their neighbours' counts and shares take in part of that weight.", "These states are calculated without spin–orbit coupling, which would split Sn 5p."], "structure": {"cell": {"a": 8.926, "b": 3.794, "c": 5.668, "beta": 108.48}, "sites": [["Pd", "4i", 0.334, 0, 0.163], ["Pd", "4i", 0.3412, 0, 0.6761], ["Cu", "2a", 0, 0, 0], ["Sn", "2c", 0, 0, 0.5]], "relaxed_in": "r²SCAN", "starting_structure": "a calculated one from the Alexandria database"}, "values": {"filled_shells": {"Pd 4d": {"electrons_per_atom": 9.4, "centre_eV": -2.76, "lower_mark_eV": -4.7, "upper_mark_eV": -0.9}, "Cu 3d": {"electrons_per_atom": 9.8, "centre_eV": -2.41, "lower_mark_eV": -3.9, "upper_mark_eV": -1.2}, "Sn 5s": {"electrons_per_atom": 1.3, "centre_eV": -8.26, "lower_mark_eV": -9.7, "upper_mark_eV": -2.1}, "Sn 5p": {"electrons_per_atom": 2.6, "centre_eV": -4.26, "lower_mark_eV": -6.0, "upper_mark_eV": -1.1}}, "states_at_the_fermi_level_per_eV_per_atom": 0.38, "mean_states_per_eV_per_atom_in_ranges_from_the_fermi_level": {"−1.5 to 0 eV": 1.24, "−0.3 to 0 eV": 0.43, "0 to 0.3 eV": 0.36, "0 to 1.5 eV": 0.33}, "shares_at_the_fermi_level_percent": {"Pd 4d": 53, "Sn 5p": 13, "Sn 5s": 6, "Cu 3d": 5, "the rest": 22}, "states_at_the_fermi_level_per_eV_per_atom_of_its_element": {"Pd 4d": 0.3, "Cu 3d": 0.12, "Sn 5s": 0.14, "Sn 5p": 0.31}}, "ground_state": {"method": "r²SCAN", "program": "our DFT code", "energy_above_hull_meV_per_atom": 53, "magnetic_order": "none"}, "notes_on_the_results": {"notes": ["Within 1.5 eV of the Fermi level the density of states, per eV and atom and averaged over about 0.1 eV, is highest (2.15) at −0.90 eV. Within 1.5 eV of the Fermi level it is lowest (0.30) at +1.05 eV."]}, "run_times": {"this_property": ["Our DFT code, r²SCAN single point with density of states (6 atoms, 700 k-points, 4,332-point k-mesh for the density of states): 20 s on 16 vCPUs (AMD EPYC)."]}}